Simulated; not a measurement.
{"formula": "NbON", "space_group": "P2_1/c", "property": "point defect", "of": {"defect": "C on O's site"}, "method": {"name": "HSE06 supercell at one k-point, with the atoms held where r²SCAN left them after a search in PBEsol, and corrected for its size", "program": "VASP 6.6.1, with our DFT code for the band gap and the permittivities, and pydefect 0.10.1 for the correction", "known_error": "Only two deep acceptors' levels were checked, which were 0.06 and 0.13 eV deeper than measured."}, "notes": ["Charges from +4 to −2 were calculated, in a supercell of 96 atoms whose images lie 10.4 Å apart. There, at one mean-value k-point, away from Γ, VASP relaxed 21 defect structures with PBEsol, and then, with r²SCAN, the best at each charge that the defect held. A relaxation stops, often at its first step in the second functional, once it is predicted to gain under 4 meV more in the first or 8 meV in the second, and that gain is counted. One that runs out of steps may have up to 50 meV left. The size correction (after Kumagai and Oba) uses a static permittivity of 22 to 40 by axis.", "In such a compound of Nb, HSE06's gap may be too wide as well as too narrow, and the levels' depths err with it.", "The remaining notes are on the crystal's structure and ground state.", "The gap in r²SCAN is typically 20 to 30% too narrow, by our tests."], "caution": "Some of these results are doubtful; see the notes after them.", "values": {"host_band_gap_eV": 2.76, "stable_charges": null, "transition_levels": [{"charges": "+4/+2", "above_valence_band_eV": 1.59, "below_conduction_band_eV": 1.17}, {"charges": "+2/+1", "above_valence_band_eV": 2.01, "below_conduction_band_eV": 0.75}, {"charges": "+1/-2", "above_valence_band_eV": null, "below_conduction_band_eV": null}]}, "structure": {"cell": {"a": 4.982, "b": 5.04, "c": 5.197, "beta": 99.72}, "sites": [["Nb", "4e", 0.2074, 0.0483, 0.2804], ["O", "4e", 0.4394, 0.1782, 0.6503], ["N", "4e", 0.0547, 0.7451, 0.5253]], "relaxed_in": "r²SCAN", "starting_structure": "a measured one from the Crystallography Open Database"}, "ground_state": {"method": "r²SCAN", "program": "our DFT code", "energy_above_hull_meV_per_atom": 0, "magnetic_order": "none"}, "notes_on_the_results": {"notes": ["VASP then ran HSE06 on seven of the defect's structures and on the perfect cell, with the atoms held. Those are the states that were stable in r²SCAN or might become so, and the hybrid hasn't tested any other charge. The valence-band top is the perfect cell's highest level, moved by r²SCAN's step from its k-point to the true top, and the gap of 2.8 eV is HSE06's by our DFT code.", "As the Fermi level rises through the gap, the defect's charge seems to go from +4 to +2, then +1, then −2. (+4/+2) lies 1.59 eV above the valence-band top and 1.17 eV below the conduction-band bottom. It takes more than one electron at once (negative U), and there the charge +3 lies 0.41 eV higher. (+2/+1) lies 2.01 eV above the valence-band top and 0.75 eV below the conduction-band bottom. (+1/−2) isn't settled: at a charge of 0, a further electron may well be held like the one before it, but this method can't show by how much. Whatever that state's energy, the charges +1 and −1 cross 2.17 eV above the valence-band top and 0.59 eV below the conduction-band bottom, so the donor level is at least that deep. The charge of −2 may not be stable at all, since the state at a charge of 0 may lie lower.", "Counting from the valence-band top, the study from r²SCAN's energies, in the same gap, has (+4/+2) at 1.52 eV; (+2/+1) at 1.93 eV; (+1/−2) at 1.97 eV.", "At a charge of −2, it has 3 Nb at 1.94 to 2.13 Å, where O had 3 Nb at 1.99 to 2.17 Å. At a charge of +1, with one unpaired electron and 51% of the atoms' spin on one Nb and one C, it has 1 N at 1.32 Å and 2 Nb at 2.12 Å, where O had 3 Nb at 1.99 to 2.17 Å (of which 1 Nb is now 2.93 Å away), and lies 0.8 Å off the site, and one N atom has moved 0.8 Å towards the defect's site. At a charge of +2, it has 1 N at 1.28 Å and 1 Nb at 2.14 Å, where O had 3 Nb at 1.99 to 2.17 Å (of which 2 Nb are now 2.20 to 2.98 Å away), and lies 0.8 Å off the site, and one N atom has moved 0.8 Å towards the defect's site. At a charge of +4, it has 1 O at 1.32 Å, 1 N at 1.35 Å and 1 Nb at 2.28 Å, where O had 3 Nb at 1.99 to 2.17 Å (of which 2 Nb are now 2.55 to 3.02 Å away), and lies 1.4 Å off the site.", "At a charge of +2, HSE06 leaves a force of 0.8 eV/Å, net of any in the perfect cell, on an atom, so that state might gain up to some tenths of an eV by relaxing.", "These further numbers aren't settled. By HSE06's own states, at +4, +3, +2, +1, 0, −1 and −2, (+1/−2) lies 0.75 eV below the conduction-band bottom, and (+1/0) lies 0.06 eV inside the conduction band.", "No charge more positive than +4 was calculated, though it may reach one, so a level may be missing. Only the nearest neighbours are listed, so longer bonds may be left out."]}, "run_times": {"this_property": ["Our DFT code, r²SCAN single point (12 atoms, 80 k-points): 10 s on 4 vCPUs (Intel Xeon Platinum 8488C).", "Our DFT code, HSE06 single point with band energies (12 atoms, 80 k-points, bands at 5 k-points): 65 s on 16 vCPUs (AMD EPYC).", "Our DFT code, r²SCAN single point with band energies (12 atoms, 160 k-points, bands at 4 k-points): 11 s on 4 vCPUs (AMD EPYC).", "Our DFT code, r²SCAN DFPT Γ-point phonons, permittivity and Born charges with their ground state (12 atoms, 120 k-points, further k-points of its own for the field's response): 26 s on 16 vCPUs (AMD EPYC).", "pydefect, finite-size charge corrections, 29 runs: 2 to 3 s each on 4 vCPUs, summing to 72 s.", "Its runs, timed or not, include those on the perfect crystal, and the semilocal search for the defect's structures."]}}